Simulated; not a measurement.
{"formula": "Zr3Fe2Pd", "space_group": "P4/mmm", "property": "plasma frequency and Fermi velocity", "method": {"name": "r²SCAN", "program": "The DFT code and BoltzTraP2 26.3.1", "known_error": "In our tests on 28 metals, its plasma frequencies missed the measured ones by 13% in the median and were mostly too high, most of all in the magnets Fe and FeSn, at 1.7 and 2.6 times the measured."}, "notes": ["BoltzTraP2 interpolated the bands from 1705 irreducible k-points. The sums over the Fermi surface are at 300 K, without spin–orbit coupling. The plasma frequency is Drude's, unscreened. All electrons are taken to have one mean free path λ, which isn't calculated. Correlations that make electrons heavier are left out.", "These are the figures of the magnetic order that is given, and can change much with that order.", "The remaining notes are on the crystal's structure and ground state.", "r²SCAN puts the magnetic metals Cr, Fe and Co too low in energy beside many of their compounds, so one that has been made can seem unstable, most of all where that element is among its competing phases.", "r²SCAN can give a metal moments that are too large, or that the real one lacks, and can choose the wrong order."], "structure": {"cell": {"a": 3.238, "c": 9.882}, "sites": [["Zr", "1a", 0, 0, 0], ["Zr", "2g", 0, 0, 0.3199], ["Fe", "2h", 0.5, 0.5, 0.1684], ["Pd", "1d", 0.5, 0.5, 0.5]], "relaxed_in": "r²SCAN", "starting_structure": "a calculated one from the Alexandria database"}, "values": {"plasma_frequency_eV": 3.61, "rms_fermi_velocity_1e5_m_per_s": 3.84, "resistivity_times_mean_free_path_1e-16_ohm_m2": 16.4, "lowest_plasma_frequency_eV": 1.8, "highest_plasma_frequency_eV": 4.24, "resistivity_times_mean_free_path_along_best_axis_1e-16_ohm_m2": 12.0, "resistivity_times_mean_free_path_along_worst_axis_1e-16_ohm_m2": 60.7}, "ground_state": {"method": "r²SCAN", "program": "dft", "energy_above_hull_meV_per_atom": 86, "magnetic_order": "antiferromagnetic"}, "notes_on_the_results": {"notes": ["The plasma frequency is 4.24 eV in the ab plane and 1.80 along c, with a root mean square of 3.61. On their own k-mesh, these sums have 0.59 states per eV and atom at the Fermi level.", "The resistivity times λ is 12.0 × 10⁻¹⁶ Ω m² in the ab plane and 60.7 along c, with a harmonic mean of 16.4."]}, "run_times": {"this_property": ["r²SCAN single point with band energies, 13 runs (12 atoms, 484 k-points, spin-polarised): from 19 s (bands at 56 k-points) to 54 s (bands at 320 k-points) on 16 vCPUs (AMD EPYC), summing to 8.6 min.", "BoltzTraP2, band interpolation and Boltzmann transport, 5 runs (12 atoms, 22 bands): from 8 s (56 irreducible k-points) to 40 s (1,705 irreducible k-points) on 4 vCPUs (AMD EPYC), summing to 80 s.", "Together these used 2.4 vCPU-hours."]}}